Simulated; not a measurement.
{"material": "MgLa on Si(001)", "family": "metallic compounds on silicon and germanium", "design": {"semiconductor": "Si", "face": "(001)", "contact": "MgLa"}, "name": "MgLa on Si(001)", "semiconductor": "Si", "semiconductor_face": "(001)", "contact": "MgLa", "contact_structure": "relaxed from COD 1523871", "contact_space_group": "Pm-3m", "spin": "none, so any magnetic order is left out", "terminating_element": null, "segregated_element": null, "method": "Periodic cells of alternating semiconductor and contact, each with two interfaces and its own orientation of the contact, which takes the strain. The learned potential PET-MAD chose each cell's endings and arrangement. Our DFT code then relaxed all but the semiconductor's middle in r²SCAN (PAW, 480 eV). A barrier joins r²SCAN's Fermi level to the bulk's HSE06 band edges through the electrostatic potential in that middle, with spin–orbit coupling in the valence edge. It and the interface energy are means of the cell's two interfaces. The interface energy is against the bulk semiconductor and the strained contact, whose strain energy is the learned potential's, at the chemical potentials given, which are in the middle of any range that is left free, and against the pure element for any added atoms. That with no reservoir has each cell at the potentials that favour it least, of those that the two crystals allow. A relaxation has settled once its forces are under 0.12 eV/Å and the next step promises under 0.03 eV, or once they are under 0.35 eV/Å and two steps have gained under 0.03 eV.", "check_against_measurements": {"summary": "This method failed its comparison with measurements on such contacts. Against published barriers of 12 compound contacts on Si and Ge, half of them sputtered nitrides and most with one reading, it was 0.30 eV off (root mean square). The difference between two contacts was 0.36 eV off, which is worse than the 0.26 eV of predicting none, and had the right sign in only 7 of 18 pairs that differ by 0.2 eV or more. Three of the nitrides, including the worst miss, had an amorphous layer at the interface, which the calculation lacks, but it fails without them too. SiGe and interface energies are unchecked. So these values are this method's, and aren't known to be a real contact's.", "properties": {}}, "notes": ["every interface is clean and at 0 K; the search lets the outer 3 to 4 Å of each crystal mix, which for a reactive metal can take up most or all of the contact, as that may be only 11 Å thick", "the search is short and can miss the lowest arrangement, and the barriers have no image lowering or band bending", "the k-mesh is shifted to leave out the zone's centre, so states at a band's very edge aren't sampled; a negative barrier means that the Fermi level lies in the band, and its size is rough", "VASP supplied the band edges' small steps from the k-mesh to the true extrema, and the spin–orbit shift"], "caution": "Some of these results are doubtful; see the notes after them.", "electron_barrier_eV": 0.15, "hole_barrier_eV": 0.97, "hse06_band_gap_eV": 1.12, "interface_energy_J_per_m2": -0.35, "interface_energy_with_no_reservoir_J_per_m2": -0.31, "values_are": "means over the cells", "cells_without_a_result": 0, "barrier_standard_error_eV": 0.07, "barrier_standard_error_is": "from the 0.14 eV by which such a contact's cells usually scatter", "chemical_potentials_against_the_elements_eV": {"Si": 0.0, "Mg": -0.13, "La": -0.13}, "cells": [{"contact_face": "(100)", "contact_strains_percent": [-3.4, -3.4], "area_angstrom2": 74.0, "formula": "La20Mg15Si94", "electron_barrier_eV": 0.13, "hole_barrier_eV": 0.99, "interface_energy_J_per_m2": -0.47, "k_mesh": [4, 4, 1], "largest_force_eV_per_angstrom": 0.064, "relaxation_settled": true, "thickest_mixed_layer_angstrom": 2.4, "contact_atoms": 35, "contact_atoms_over_3.6_angstrom_from_the_semiconductors": 12, "structure_from_the_learned_potential": {"lattice_angstrom": [[3.846, 7.693, 0.0], [-7.693, 3.846, 0.0], [-5.107, -1.993, 40.187]], "species": ["Mg", "Mg", "Mg", "Mg", "Mg", "Si", "Si", "La", "La", "La", "La", "La", "Si", "Si", "Si", "Si", "Si", "Si", "Si", "Si", "Si", "Si", "Si", "Si", "Si", "Si", "Si", "Si", "Si", "Si", "Si", "Si", "Si", "Si", "Si", "Si", "Si", "Si", "Si", "Si", "Si", "Si", "Si", "Si", "Si", "Si", "Si", "Si", "Si", "Si", "Si", "Si", "Si", "Si", "Si", "Si", "Si", "Si", "Si", "Si", "Si", "Si", "Si", "Si", "Si", "Si", "Si", "Si", "Si", "Si", "Si", "Si", "Si", "Si", "Si", "Si", "Si", "Si", "Si", "Si", "Si", "Si", "Si", "Si", "Si", "Si", "Si", "Si", "Si", "Si", "Si", "Si", "Si", "Si", "Si", "Si", "Si", "Si", "Si", "Si", "Si", "Si", "La", "La", "La", "La", "La", "Si", "Si", "Mg", "Mg", "Mg", "Mg", "Mg", "La", "La", "La", "La", "La", "Mg", "Mg", "Mg", "Mg", "Mg", "La", "La", "La", "La", "La"], "cartesian_positions_angstrom": [[-0.082, 7.425, -14.72], [-2.224, 10.068, -14.548], [-5.247, 8.271, -14.484], [-2.961, 4.874, -14.27], [-0.548, 2.286, -14.082], [-0.204, 5.008, -13.492], [-3.635, 1.887, -12.811], [2.139, 7.288, -12.206], [-2.223, 7.591, -12.116], [-5.554, 3.919, -11.611], [1.611, 3.933, -11.145], [-1.841, 3.824, -11.084], [0.036, 9.037, -10.325], [-3.779, 9.621, -10.29], [-0.053, 1.57, -10.222], [-3.861, 5.874, -10.193], [-0.004, 6.391, -10.096], [-1.889, 9.554, -8.92], [1.994, 5.902, -8.834], [-1.936, 1.783, -8.84], [-5.801, 5.678, -8.83], [-1.944, 5.916, -8.799], [-1.915, 3.846, -7.578], [1.878, 3.856, -7.573], [-5.717, 3.779, -7.494], [-1.95, 7.754, -7.4], [1.952, 7.693, -7.354], [-0.012, 7.694, -6.081], [-3.808, 3.843, -6.144], [-3.906, 7.706, -6.132], [-7.627, 3.839, -6.096], [-0.015, 3.846, -6.163], [0.0, 9.616, -4.76], [-3.846, 5.77, -4.76], [-3.846, 9.616, -4.76], [0.0, 1.923, -4.76], [0.0, 5.77, -4.76], [1.923, 5.77, -3.4], [-1.923, 1.923, -3.4], [-1.923, 5.77, -3.4], [-1.923, 9.616, -3.4], [-5.77, 5.77, -3.4], [1.923, 7.693, -2.04], [-1.923, 3.846, -2.04], [-1.923, 7.693, -2.04], [-5.77, 3.846, -2.04], [-5.77, 7.693, -2.04], [-3.846, 7.693, -0.68], [-7.693, 3.846, -0.68], [0.0, 3.846, -0.68], [0.0, 7.693, -0.68], [-3.846, 3.846, -0.68], [-3.846, 9.616, 0.68], [0.0, 1.923, 0.68], [0.0, 5.77, 0.68], [0.0, 9.616, 0.68], [-3.846, 5.77, 0.68], [-1.923, 5.77, 2.04], [-1.923, 9.616, 2.04], [-5.77, 5.77, 2.04], [1.923, 5.77, 2.04], [-1.923, 1.923, 2.04], [-1.923, 7.693, 3.4], [-5.77, 3.846, 3.4], [-5.77, 7.693, 3.4], [1.923, 7.693, 3.4], [-1.923, 3.846, 3.4], [0.0, 3.846, 4.76], [0.0, 7.693, 4.76], [-3.846, 3.846, 4.76], [-3.846, 7.693, 4.76], [-3.846, 11.539, 4.76], [-0.015, 5.77, 6.116], [0.014, 9.619, 6.126], [-3.866, 5.766, 6.125], [-3.833, 9.615, 6.116], [-0.003, 1.922, 6.122], [1.923, 5.768, 7.451], [-1.908, 9.632, 7.484], [-1.944, 5.744, 7.479], [-5.789, 5.746, 7.499], [-1.909, 1.936, 7.501], [-1.925, 7.686, 8.796], [1.845, 3.852, 8.808], [1.996, 7.678, 8.819], [-1.958, 3.848, 8.898], [-5.749, 3.836, 8.903], [-3.902, 7.708, 10.072], [0.048, 7.657, 10.079], [-0.042, 3.874, 10.25], [-3.812, 11.504, 10.27], [-3.853, 3.84, 10.32], [-3.888, 5.912, 11.544], [0.039, 9.461, 11.54], [0.05, 5.853, 11.573], [-3.903, 9.503, 11.571], [-0.002, 1.931, 11.583], [-1.93, 6.383, 12.823], [-1.917, 8.971, 12.815], [-5.769, 6.002, 12.982], [-1.932, 1.714, 12.982], [1.914, 5.75, 13.052], [-3.858, 3.847, 13.878], [-7.406, 3.727, 14.078], [-0.304, 3.948, 14.144], [-3.987, 7.771, 14.914], [0.155, 7.624, 14.903], [-2.288, 5.342, 16.307], [-1.644, 10.067, 16.266], [-5.1, 5.094, 17.001], [-2.707, 2.609, 17.069], [3.413, 6.656, 17.34], [0.341, 4.925, 17.378], [-1.886, 7.712, 17.626], [-4.845, 7.778, 19.401], [0.979, 7.557, 19.531], [-5.402, 2.75, 19.446], [-0.046, 1.902, 19.377], [-2.36, 5.04, 19.494], [-5.026, 5.334, 21.671], [0.391, 4.617, 21.525], [-1.928, 7.767, 21.363], [3.465, 6.698, 21.426], [-2.796, 2.469, 21.623], [-4.553, 8.033, 23.62], [0.761, 7.234, 23.72], [-5.434, 2.649, 23.613], [-0.245, 1.703, 23.443], [-2.165, 5.292, 23.653]]}, "structure_relaxed_in_r2scan": {"lattice_angstrom": [[3.846, 7.693, 0.0], [-7.693, 3.846, 0.0], [-5.11, -2.004, 40.181]], "species": ["Mg", "Mg", "Mg", "Mg", "Mg", "Si", "Si", "La", "La", "La", "La", "La", "Si", "Si", "Si", "Si", "Si", "Si", "Si", "Si", "Si", "Si", "Si", "Si", "Si", "Si", "Si", "Si", "Si", "Si", "Si", "Si", "Si", "Si", "Si", "Si", "Si", "Si", "Si", "Si", "Si", "Si", "Si", "Si", "Si", "Si", "Si", "Si", "Si", "Si", "Si", "Si", "Si", "Si", "Si", "Si", "Si", "Si", "Si", "Si", "Si", "Si", "Si", "Si", "Si", "Si", "Si", "Si", "Si", "Si", "Si", "Si", "Si", "Si", "Si", "Si", "Si", "Si", "Si", "Si", "Si", "Si", "Si", "Si", "Si", "Si", "Si", "Si", "Si", "Si", "Si", "Si", "Si", "Si", "Si", "Si", "Si", "Si", "Si", "Si", "Si", "Si", "La", "La", "La", "La", "La", "Si", "Si", "Mg", "Mg", "Mg", "Mg", "Mg", "La", "La", "La", "La", "La", "Mg", "Mg", "Mg", "Mg", "Mg", "La", "La", "La", "La", "La"], "cartesian_positions_angstrom": [[-0.188, 7.424, -14.708], [-2.3, 10.021, -14.516], [-5.174, 8.173, -14.52], [-2.939, 5.168, -14.4], [-0.433, 2.286, -14.161], [-0.172, 5.002, -13.556], [-3.719, 1.795, -12.728], [2.131, 7.26, -12.347], [-2.217, 7.542, -12.109], [-5.596, 3.888, -11.621], [1.62, 3.911, -11.2], [-1.874, 3.764, -11.221], [0.022, 9.003, -10.291], [-3.811, 9.594, -10.283], [-0.057, 1.592, -10.21], [-3.867, 5.786, -10.179], [0.037, 6.452, -10.081], [-1.915, 9.559, -8.908], [1.994, 5.891, -8.813], [-1.944, 1.801, -8.841], [-5.806, 5.702, -8.822], [-1.928, 5.895, -8.826], [-1.912, 3.849, -7.571], [1.878, 3.862, -7.537], [-5.723, 3.795, -7.488], [-1.951, 7.738, -7.422], [1.952, 7.7, -7.366], [-0.013, 7.692, -6.091], [-3.808, 3.846, -6.143], [-3.898, 7.702, -6.128], [-7.632, 3.843, -6.096], [-0.02, 3.844, -6.152], [0.0, 9.616, -4.76], [-3.846, 5.77, -4.76], [-3.846, 9.616, -4.76], [0.0, 1.923, -4.76], [0.0, 5.77, -4.76], [1.923, 5.77, -3.4], [-1.923, 1.923, -3.4], [-1.923, 5.77, -3.4], [-1.923, 9.616, -3.4], [-5.77, 5.77, -3.4], [1.923, 7.693, -2.04], [-1.923, 3.846, -2.04], [-1.923, 7.693, -2.04], [-5.77, 3.846, -2.04], [-5.77, 7.693, -2.04], [-3.846, 7.693, -0.68], [-7.693, 3.846, -0.68], [0.0, 3.846, -0.68], [0.0, 7.693, -0.68], [-3.846, 3.846, -0.68], [-3.846, 9.616, 0.68], [0.0, 1.923, 0.68], [0.0, 5.77, 0.68], [0.0, 9.616, 0.68], [-3.846, 5.77, 0.68], [-1.923, 5.77, 2.04], [-1.923, 9.616, 2.04], [-5.77, 5.77, 2.04], [1.923, 5.77, 2.04], [-1.923, 1.923, 2.04], [-1.923, 7.693, 3.4], [-5.77, 3.846, 3.4], [-5.77, 7.693, 3.4], [1.923, 7.693, 3.4], [-1.923, 3.846, 3.4], [0.0, 3.846, 4.76], [0.0, 7.693, 4.76], [-3.846, 3.846, 4.76], [-3.846, 7.693, 4.76], [-3.846, 11.539, 4.76], [-0.013, 5.771, 6.115], [0.011, 9.618, 6.122], [-3.859, 5.767, 6.122], [-3.834, 9.614, 6.115], [-0.002, 1.923, 6.116], [1.923, 5.769, 7.447], [-1.909, 9.629, 7.482], [-1.941, 5.754, 7.48], [-5.785, 5.748, 7.486], [-1.911, 1.94, 7.487], [-1.924, 7.691, 8.808], [1.854, 3.848, 8.8], [1.99, 7.687, 8.804], [-1.956, 3.85, 8.885], [-5.744, 3.84, 8.888], [-3.902, 7.704, 10.085], [0.053, 7.675, 10.088], [-0.037, 3.864, 10.23], [-3.815, 11.518, 10.241], [-3.85, 3.845, 10.307], [-3.879, 5.902, 11.551], [0.028, 9.481, 11.548], [0.065, 5.85, 11.54], [-3.919, 9.522, 11.542], [-0.005, 1.928, 11.585], [-1.906, 6.413, 12.785], [-1.942, 8.957, 12.78], [-5.771, 5.948, 12.975], [-1.931, 1.766, 12.975], [1.916, 5.762, 13.026], [-3.861, 3.844, 13.993], [-7.428, 3.726, 14.136], [-0.28, 3.969, 14.176], [-3.938, 7.76, 14.975], [0.105, 7.639, 14.982], [-2.243, 5.375, 16.355], [-1.673, 10.038, 16.35], [-5.007, 5.111, 17.125], [-2.751, 2.589, 17.175], [3.357, 6.658, 17.376], [0.378, 4.926, 17.393], [-1.894, 7.707, 17.678], [-4.835, 7.868, 19.505], [0.905, 7.477, 19.638], [-5.461, 2.745, 19.554], [-0.008, 1.894, 19.402], [-2.282, 5.03, 19.599], [-4.97, 5.417, 21.661], [0.417, 4.604, 21.57], [-1.999, 7.768, 21.451], [3.432, 6.722, 21.532], [-2.762, 2.414, 21.594], [-4.538, 8.056, 23.782], [0.707, 7.176, 23.666], [-5.36, 2.706, 23.53], [-0.147, 1.84, 23.299], [-2.221, 5.232, 23.64]]}}, {"contact_face": "(100)", "contact_strains_percent": [-3.4, -3.4], "area_angstrom2": 59.2, "formula": "La17Mg12Si64", "electron_barrier_eV": 0.08, "hole_barrier_eV": 1.04, "interface_energy_J_per_m2": -0.4, "k_mesh": [4, 4, 1], "largest_force_eV_per_angstrom": 0.043, "relaxation_settled": true, "thickest_mixed_layer_angstrom": 2.7, "contact_atoms": 29, "contact_atoms_over_3.6_angstrom_from_the_semiconductors": 16, "structure_from_the_learned_potential": {"lattice_angstrom": [[7.693, 0.0, 0.0], [0.0, 7.693, 0.0], [-3.522, -1.992, 36.558]], "species": ["Mg", "Mg", "Mg", "Mg", "La", "La", "La", "La", "Si", "Si", "Si", "Si", "Si", "Si", "Si", "Si", "Si", "Si", "Si", "Si", "Si", "Si", "Si", "Si", "Si", "Si", "Si", "Si", "Si", "Si", "Si", "Si", "Si", "Si", "Si", "Si", "Si", "Si", "Si", "Si", "Si", "Si", "Si", "Si", "Si", "Si", "Si", "Si", "Si", "Si", "Si", "Si", "Si", "Si", "Si", "Si", "Si", "Si", "Si", "Si", "Si", "Si", "Si", "Si", "Si", "La", "Si", "Si", "Si", "Si", "Si", "Si", "La", "La", "Si", "La", "La", "Mg", "Mg", "Mg", "Mg", "La", "La", "La", "La", "Mg", "Mg", "Mg", "Mg", "La", "La", "La", "La"], "cartesian_positions_angstrom": [[0.063, 5.786, -13.976], [3.802, 5.817, -13.833], [-0.027, 1.938, -13.739], [3.886, 1.911, -13.594], [5.79, 3.91, -11.526], [1.904, 7.677, -11.52], [5.798, 7.661, -11.524], [1.911, 3.895, -11.52], [0.001, 1.938, -10.242], [3.858, 1.933, -10.283], [0.008, 5.779, -10.14], [3.85, 5.784, -10.184], [5.767, 1.927, -8.863], [1.941, 1.926, -8.863], [5.767, 5.773, -8.792], [1.941, 5.773, -8.793], [5.767, 7.712, -7.474], [5.768, 3.832, -7.473], [1.931, 0.019, -7.474], [1.93, 3.832, -7.475], [3.848, 3.841, -6.119], [3.849, 0.007, -6.119], [0.003, 3.841, -6.125], [0.002, 0.007, -6.126], [3.846, 5.77, -4.76], [3.846, 1.923, -4.76], [0.0, 5.77, -4.76], [0.0, 1.923, -4.76], [5.77, 1.923, -3.4], [5.77, 5.77, -3.4], [1.923, 1.923, -3.4], [1.923, 5.77, -3.4], [5.77, 3.846, -2.04], [5.77, 7.693, -2.04], [1.923, 3.846, -2.04], [1.923, 7.693, -2.04], [0.0, 0.0, -0.68], [0.0, 3.846, -0.68], [3.846, 0.0, -0.68], [3.846, 3.846, -0.68], [0.0, 1.923, 0.68], [0.0, 5.77, 0.68], [3.846, 1.923, 0.68], [3.846, 5.77, 0.68], [1.923, 5.77, 2.04], [1.923, 1.923, 2.04], [5.77, 5.77, 2.04], [5.77, 1.923, 2.04], [1.923, 7.693, 3.4], [1.923, 3.846, 3.4], [5.77, 7.693, 3.4], [5.77, 3.846, 3.4], [3.846, 3.846, 4.76], [3.846, 0.0, 4.76], [0.0, 3.846, 4.76], [0.0, 0.0, 4.76], [3.827, 5.801, 6.139], [3.81, 1.897, 6.033], [7.737, 5.744, 6.195], [7.704, 1.943, 6.137], [5.68, 1.864, 7.379], [5.765, 5.866, 7.479], [2.008, 1.918, 7.496], [1.979, 5.761, 7.661], [4.922, 3.895, 8.456], [7.537, 3.347, 9.21], [2.054, 0.085, 8.97], [2.7, 3.79, 8.942], [5.886, 0.073, 8.926], [4.025, 0.134, 10.321], [0.102, 0.283, 10.334], [4.644, 3.788, 10.836], [2.17, 5.759, 11.548], [2.232, 1.978, 11.918], [-0.024, 3.903, 11.998], [5.939, 6.17, 12.106], [5.921, 1.669, 12.528], [0.422, 4.047, 14.494], [4.004, 4.072, 14.243], [0.518, -0.147, 14.655], [3.799, 7.49, 14.527], [5.956, 1.968, 16.478], [5.943, 5.741, 16.616], [2.375, 2.092, 16.513], [2.343, 5.564, 16.777], [0.213, 3.741, 18.673], [0.377, 0.051, 18.385], [4.283, 3.714, 18.894], [4.119, 0.077, 18.619], [6.195, 1.71, 20.745], [6.168, 5.88, 20.681], [2.152, 1.811, 20.738], [2.186, 5.799, 20.696]]}, "structure_relaxed_in_r2scan": {"lattice_angstrom": [[7.693, 0.0, 0.0], [0.0, 7.693, 0.0], [-3.579, -1.971, 36.697]], "species": ["Mg", "Mg", "Mg", "Mg", "La", "La", "La", "La", "Si", "Si", "Si", "Si", "Si", "Si", "Si", "Si", "Si", "Si", "Si", "Si", "Si", "Si", "Si", "Si", "Si", "Si", "Si", "Si", "Si", "Si", "Si", "Si", "Si", "Si", "Si", "Si", "Si", "Si", "Si", "Si", "Si", "Si", "Si", "Si", "Si", "Si", "Si", "Si", "Si", "Si", "Si", "Si", "Si", "Si", "Si", "Si", "Si", "Si", "Si", "Si", "Si", "Si", "Si", "Si", "Si", "La", "Si", "Si", "Si", "Si", "Si", "Si", "La", "La", "Si", "La", "La", "Mg", "Mg", "Mg", "Mg", "La", "La", "La", "La", "Mg", "Mg", "Mg", "Mg", "La", "La", "La", "La"], "cartesian_positions_angstrom": [[0.053, 5.818, -13.838], [3.794, 5.824, -13.84], [-0.052, 1.896, -13.774], [3.899, 1.892, -13.744], [5.771, 3.871, -11.561], [1.922, 7.695, -11.526], [5.775, 7.677, -11.528], [1.925, 3.862, -11.557], [-0.002, 1.939, -10.237], [3.853, 1.936, -10.246], [0.004, 5.766, -10.209], [3.847, 5.767, -10.215], [5.769, 1.932, -8.854], [1.929, 1.931, -8.858], [5.769, 5.77, -8.834], [1.929, 5.769, -8.834], [5.77, 7.701, -7.488], [5.77, 3.846, -7.481], [1.925, 0.009, -7.489], [1.925, 3.844, -7.482], [3.847, 3.845, -6.123], [3.847, 0.002, -6.127], [0.001, 3.845, -6.124], [0.001, 0.002, -6.128], [3.846, 5.77, -4.76], [3.846, 1.923, -4.76], [0.0, 5.77, -4.76], [0.0, 1.923, -4.76], [5.77, 1.923, -3.4], [5.77, 5.77, -3.4], [1.923, 1.923, -3.4], [1.923, 5.77, -3.4], [5.77, 3.846, -2.04], [5.77, 7.693, -2.04], [1.923, 3.846, -2.04], [1.923, 7.693, -2.04], [0.0, 0.0, -0.68], [0.0, 3.846, -0.68], [3.846, 0.0, -0.68], [3.846, 3.846, -0.68], [0.0, 1.923, 0.68], [0.0, 5.77, 0.68], [3.846, 1.923, 0.68], [3.846, 5.77, 0.68], [1.923, 5.77, 2.04], [1.923, 1.923, 2.04], [5.77, 5.77, 2.04], [5.77, 1.923, 2.04], [1.923, 7.693, 3.4], [1.923, 3.846, 3.4], [5.77, 7.693, 3.4], [5.77, 3.846, 3.4], [3.846, 3.846, 4.76], [3.846, 0.0, 4.76], [0.0, 3.846, 4.76], [0.0, 0.0, 4.76], [3.834, 5.803, 6.137], [3.821, 1.9, 6.05], [7.747, 5.747, 6.183], [7.719, 1.944, 6.128], [5.697, 1.868, 7.392], [5.773, 5.841, 7.483], [2.015, 1.94, 7.5], [1.985, 5.783, 7.627], [4.929, 3.88, 8.536], [7.567, 3.16, 9.306], [2.067, 0.091, 8.981], [2.679, 3.83, 8.988], [5.909, 0.038, 8.932], [4.05, 0.208, 10.325], [0.116, 0.18, 10.39], [4.629, 3.81, 10.916], [2.252, 5.772, 11.637], [2.23, 1.92, 12.021], [0.138, 3.934, 12.006], [5.951, 6.098, 12.154], [5.974, 1.728, 12.514], [0.345, 4.047, 14.53], [4.027, 4.024, 14.458], [0.49, -0.18, 14.618], [3.817, 7.517, 14.638], [5.992, 1.886, 16.556], [6.012, 5.78, 16.718], [2.187, 2.014, 16.628], [2.184, 5.653, 16.875], [0.136, 3.718, 18.854], [0.289, 0.086, 18.717], [4.237, 3.723, 18.834], [4.079, 0.082, 18.753], [6.043, 1.795, 20.935], [6.042, 5.832, 20.835], [2.185, 1.894, 20.904], [2.186, 5.738, 20.829]]}}, {"contact_face": "(110)", "contact_strains_percent": [2.5, -3.4], "area_angstrom2": 88.8, "formula": "La21Mg18Si104", "electron_barrier_eV": 0.29, "hole_barrier_eV": 0.83, "interface_energy_J_per_m2": -0.32, "rough_electron_barriers_at_the_semiconductors_upper_and_lower_faces_from_the_field_in_its_middle_eV": [0.42, 0.15], "k_mesh": [6, 2, 1], "largest_force_eV_per_angstrom": 0.095, "relaxation_settled": true, "thickest_mixed_layer_angstrom": 3.1, "contact_atoms": 39, "contact_atoms_over_3.6_angstrom_from_the_semiconductors": 13, "structure_from_the_learned_potential": {"lattice_angstrom": [[3.846, 3.846, 0.0], [-11.539, 11.539, 0.0], [-0.658, 4.548, 36.342]], "species": ["La", "Mg", "La", "La", "Mg", "Mg", "Mg", "La", "Si", "Mg", "Mg", "La", "Mg", "La", "Mg", "La", "La", "Si", "Si", "Si", "Si", "Si", "Mg", "La", "Si", "Si", "Si", "Si", "Si", "Si", "Si", "Si", "Si", "Si", "Si", "Si", "Si", "Si", "Si", "Si", "Si", "Si", "Si", "Si", "Si", "Si", "Si", "Si", "Si", "Si", "Si", "Si", "Si", "Si", "Si", "Si", "Si", "Si", "Si", "Si", "Si", "Si", "Si", "Si", "Si", "Si", "Si", "Si", "Si", "Si", "Si", "Si", "Si", "Si", "Si", "Si", "Si", "Si", "Si", "Si", "Si", "Si", "Si", "Si", "Si", "Si", "Si", "Si", "Si", "Si", "Si", "Si", "Si", "Si", "Si", "Si", "Si", "Si", "Si", "Si", "Si", "Si", "Si", "Si", "Si", "Si", "Si", "Si", "Si", "Si", "Si", "Si", "Si", "Si", "La", "Si", "La", "La", "La", "Mg", "Si", "Si", "Si", "Si", "Si", "Si", "Si", "La", "La", "La", "Mg", "La", "Mg", "Mg", "Mg", "Mg", "Mg", "Mg", "Mg", "La", "La", "La", "La"], "cartesian_positions_angstrom": [[-3.701, 5.715, -15.444], [-6.512, 12.032, -14.913], [-9.547, 11.401, -15.722], [-6.798, 8.404, -15.163], [2.632, 3.335, -15.35], [-0.472, 6.352, -15.04], [-3.136, 8.895, -14.885], [-0.727, 2.856, -15.1], [0.35, 0.436, -13.218], [-4.866, 7.294, -12.719], [-4.906, 10.251, -12.875], [1.415, 5.32, -12.567], [-8.845, 13.399, -12.744], [-9.135, 9.88, -12.08], [-2.067, 4.827, -12.358], [-1.648, 8.102, -11.925], [-7.284, 7.768, -10.246], [-0.252, 5.928, -10.276], [-3.976, 8.7, -10.218], [-3.864, 6.281, -10.219], [-6.485, 10.723, -10.742], [-7.889, 12.579, -10.328], [0.027, 3.244, -10.351], [0.059, 0.086, -10.105], [1.785, 5.828, -9.053], [-9.619, 9.476, -9.044], [-1.895, 9.47, -8.861], [-5.568, 9.675, -8.763], [-2.014, 5.826, -8.803], [-9.598, 13.458, -8.818], [-5.716, 11.594, -7.442], [-1.967, 3.831, -7.548], [-5.8, 7.643, -7.48], [1.952, 3.915, -7.526], [-9.62, 11.456, -7.522], [-1.897, 7.665, -7.383], [-7.678, 7.706, -6.079], [-7.695, 11.522, -6.144], [-3.813, 3.843, -6.091], [-3.863, 7.695, -6.12], [-11.526, 11.55, -6.131], [-0.012, 3.843, -6.175], [-7.693, 9.616, -4.76], [-7.693, 13.462, -4.76], [-3.846, 5.77, -4.76], [-3.846, 9.616, -4.76], [0.0, 1.923, -4.76], [0.0, 5.77, -4.76], [-5.77, 5.77, -3.4], [-5.77, 9.616, -3.4], [-1.923, 1.923, -3.4], [-1.923, 5.77, -3.4], [-9.616, 9.616, -3.4], [-9.616, 13.462, -3.4], [-5.77, 7.693, -2.04], [-5.77, 11.539, -2.04], [-1.923, 3.846, -2.04], [-1.923, 7.693, -2.04], [-9.616, 11.539, -2.04], [1.923, 3.846, -2.04], [-3.846, 3.846, -0.68], [-3.846, 7.693, -0.68], [-11.539, 11.539, -0.68], [0.0, 3.846, -0.68], [-7.693, 7.693, -0.68], [-7.693, 11.539, -0.68], [-3.846, 5.77, 0.68], [-3.846, 9.616, 0.68], [0.0, 1.923, 0.68], [0.0, 5.77, 0.68], [-7.693, 9.616, 0.68], [-7.693, 13.462, 0.68], [-1.923, 1.923, 2.04], [-1.923, 5.77, 2.04], [-9.616, 9.616, 2.04], [-9.616, 13.462, 2.04], [-5.77, 5.77, 2.04], [-5.77, 9.616, 2.04], [-1.923, 3.846, 3.4], [-1.923, 7.693, 3.4], [-9.616, 11.539, 3.4], [1.923, 3.846, 3.4], [-5.77, 7.693, 3.4], [-5.77, 11.539, 3.4], [-11.539, 11.539, 4.76], [0.0, 3.846, 4.76], [-7.693, 7.693, 4.76], [-7.693, 11.539, 4.76], [-3.846, 3.846, 4.76], [-3.846, 7.693, 4.76], [0.025, 1.921, 6.162], [0.019, 5.782, 6.136], [-7.766, 9.604, 6.105], [-7.718, 13.461, 6.148], [-3.792, 5.77, 6.088], [-3.857, 9.619, 6.105], [-5.717, 5.784, 7.378], [-5.836, 9.606, 7.401], [-1.904, 5.816, 7.497], [-1.911, 1.949, 7.511], [-5.814, 13.428, 7.528], [-9.599, 13.417, 7.579], [-5.722, 7.683, 8.738], [-5.914, 11.447, 8.827], [1.942, 3.87, 8.885], [-1.9, 3.908, 8.865], [-1.895, 7.797, 8.808], [-9.582, 11.448, 8.978], [-3.886, 11.075, 9.905], [-3.862, 8.187, 10.131], [0.023, 3.954, 10.281], [-7.689, 15.346, 10.304], [-3.849, 4.114, 10.234], [-7.647, 11.288, 10.447], [-1.868, 2.039, 11.553], [-7.622, 9.041, 11.461], [-1.971, 6.098, 11.492], [-9.554, 13.387, 11.751], [-5.712, 6.279, 11.933], [-5.251, 10.131, 12.095], [-5.155, 12.654, 13.328], [-0.173, 0.087, 13.487], [-3.601, 8.059, 13.492], [-6.615, 8.582, 13.807], [-9.4, 11.129, 13.754], [-0.238, 2.346, 14.216], [-3.551, 5.737, 14.067], [-4.527, 10.355, 15.33], [-7.406, 13.019, 15.248], [1.452, 4.385, 15.517], [-1.958, 4.073, 15.415], [-1.493, 7.564, 15.438], [-5.052, 7.121, 15.727], [-8.017, 9.825, 15.895], [1.027, 0.749, 15.985], [-0.223, 6.012, 18.114], [-2.983, 8.823, 18.187], [-6.022, 11.803, 18.149], [2.955, 2.805, 18.108], [-3.51, 5.521, 18.472], [-6.444, 8.405, 18.552], [-9.28, 11.173, 18.91], [-0.616, 2.543, 18.194]]}, "structure_relaxed_in_r2scan": {"lattice_angstrom": [[3.846, 3.846, 0.0], [-11.539, 11.539, 0.0], [-0.747, 4.5, 36.462]], "species": ["La", "Mg", "La", "La", "Mg", "Mg", "Mg", "La", "Si", "Mg", "Mg", "La", "Mg", "La", "Mg", "La", "La", "Si", "Si", "Si", "Si", "Si", "Mg", "La", "Si", "Si", "Si", "Si", "Si", "Si", "Si", "Si", "Si", "Si", "Si", "Si", "Si", "Si", "Si", "Si", "Si", "Si", "Si", "Si", "Si", "Si", "Si", "Si", "Si", "Si", "Si", "Si", "Si", "Si", "Si", "Si", "Si", "Si", "Si", "Si", "Si", "Si", "Si", "Si", "Si", "Si", "Si", "Si", "Si", "Si", "Si", "Si", "Si", "Si", "Si", "Si", "Si", "Si", "Si", "Si", "Si", "Si", "Si", "Si", "Si", "Si", "Si", "Si", "Si", "Si", "Si", "Si", "Si", "Si", "Si", "Si", "Si", "Si", "Si", "Si", "Si", "Si", "Si", "Si", "Si", "Si", "Si", "Si", "Si", "Si", "Si", "Si", "Si", "Si", "La", "Si", "La", "La", "La", "Mg", "Si", "Si", "Si", "Si", "Si", "Si", "Si", "La", "La", "La", "Mg", "La", "Mg", "Mg", "Mg", "Mg", "Mg", "Mg", "Mg", "La", "La", "La", "La"], "cartesian_positions_angstrom": [[-3.707, 5.68, -15.474], [-6.465, 11.979, -14.948], [-9.531, 11.363, -15.679], [-6.75, 8.404, -15.195], [2.639, 3.31, -15.361], [-0.44, 6.319, -15.115], [-3.141, 8.874, -14.938], [-0.685, 2.825, -15.133], [0.323, 0.431, -13.186], [-4.901, 7.312, -12.718], [-4.848, 10.274, -12.914], [1.38, 5.305, -12.525], [-8.875, 13.397, -12.749], [-9.152, 9.862, -12.068], [-2.043, 4.844, -12.407], [-1.622, 8.141, -11.986], [-7.268, 7.76, -10.236], [-0.258, 5.956, -10.253], [-3.896, 8.688, -10.19], [-3.866, 6.29, -10.212], [-6.499, 10.696, -10.762], [-7.852, 12.576, -10.313], [-0.046, 3.253, -10.353], [0.021, 0.075, -10.116], [1.766, 5.831, -9.029], [-9.603, 9.489, -9.049], [-1.878, 9.469, -8.839], [-5.564, 9.688, -8.792], [-2.032, 5.808, -8.782], [-9.616, 13.452, -8.836], [-5.728, 11.604, -7.445], [-1.968, 3.814, -7.531], [-5.798, 7.642, -7.473], [1.935, 3.907, -7.516], [-9.623, 11.454, -7.524], [-1.893, 7.66, -7.381], [-7.685, 7.706, -6.081], [-7.7, 11.525, -6.143], [-3.814, 3.84, -6.079], [-3.86, 7.698, -6.118], [-11.53, 11.548, -6.13], [-0.017, 3.841, -6.164], [-7.693, 9.616, -4.76], [-7.693, 13.462, -4.76], [-3.846, 5.77, -4.76], [-3.846, 9.616, -4.76], [0.0, 1.923, -4.76], [0.0, 5.77, -4.76], [-5.77, 5.77, -3.4], [-5.77, 9.616, -3.4], [-1.923, 1.923, -3.4], [-1.923, 5.77, -3.4], [-9.616, 9.616, -3.4], [-9.616, 13.462, -3.4], [-5.77, 7.693, -2.04], [-5.77, 11.539, -2.04], [-1.923, 3.846, -2.04], [-1.923, 7.693, -2.04], [-9.616, 11.539, -2.04], [1.923, 3.846, -2.04], [-3.846, 3.846, -0.68], [-3.846, 7.693, -0.68], [-11.539, 11.539, -0.68], [0.0, 3.846, -0.68], [-7.693, 7.693, -0.68], [-7.693, 11.539, -0.68], [-3.846, 5.77, 0.68], [-3.846, 9.616, 0.68], [0.0, 1.923, 0.68], [0.0, 5.77, 0.68], [-7.693, 9.616, 0.68], [-7.693, 13.462, 0.68], [-1.923, 1.923, 2.04], [-1.923, 5.77, 2.04], [-9.616, 9.616, 2.04], [-9.616, 13.462, 2.04], [-5.77, 5.77, 2.04], [-5.77, 9.616, 2.04], [-1.923, 3.846, 3.4], [-1.923, 7.693, 3.4], [-9.616, 11.539, 3.4], [1.923, 3.846, 3.4], [-5.77, 7.693, 3.4], [-5.77, 11.539, 3.4], [-11.539, 11.539, 4.76], [0.0, 3.846, 4.76], [-7.693, 7.693, 4.76], [-7.693, 11.539, 4.76], [-3.846, 3.846, 4.76], [-3.846, 7.693, 4.76], [0.026, 1.921, 6.159], [0.017, 5.782, 6.125], [-7.773, 9.605, 6.098], [-7.713, 13.461, 6.149], [-3.795, 5.771, 6.085], [-3.863, 9.614, 6.105], [-5.722, 5.79, 7.376], [-5.848, 9.597, 7.388], [-1.903, 5.819, 7.484], [-1.916, 1.95, 7.496], [-5.809, 13.417, 7.536], [-9.601, 13.411, 7.577], [-5.735, 7.686, 8.73], [-5.909, 11.422, 8.826], [1.942, 3.881, 8.875], [-1.912, 3.912, 8.853], [-1.896, 7.8, 8.798], [-9.591, 11.441, 8.965], [-3.889, 10.983, 9.912], [-3.873, 8.213, 10.099], [0.008, 3.969, 10.264], [-7.698, 15.378, 10.291], [-3.848, 4.169, 10.217], [-7.645, 11.234, 10.427], [-1.892, 2.044, 11.544], [-7.608, 9.007, 11.489], [-1.964, 6.134, 11.517], [-9.544, 13.358, 11.688], [-5.672, 6.246, 11.952], [-5.314, 10.258, 12.176], [-5.09, 12.684, 13.402], [-0.164, 0.082, 13.491], [-3.544, 8.073, 13.519], [-6.538, 8.57, 13.843], [-9.395, 11.158, 13.776], [-0.254, 2.358, 14.142], [-3.553, 5.713, 14.052], [-4.491, 10.36, 15.38], [-7.402, 13.035, 15.249], [1.437, 4.392, 15.442], [-1.969, 4.062, 15.427], [-1.491, 7.535, 15.496], [-4.986, 7.093, 15.768], [-7.984, 9.834, 15.928], [0.984, 0.774, 15.988], [-0.163, 5.996, 18.213], [-2.972, 8.838, 18.277], [-6.014, 11.802, 18.17], [2.932, 2.849, 18.129], [-3.498, 5.524, 18.55], [-6.396, 8.432, 18.558], [-9.279, 11.181, 18.902], [-0.598, 2.564, 18.294]]}}, {"contact_face": "(110)", "contact_strains_percent": [2.5, -3.4], "area_angstrom2": 88.8, "formula": "La20Mg20Si98", "electron_barrier_eV": 0.11, "hole_barrier_eV": 1.01, "interface_energy_J_per_m2": -0.23, "k_mesh": [4, 2, 1], "largest_force_eV_per_angstrom": 0.032, "relaxation_settled": true, "thickest_mixed_layer_angstrom": 1.4, "contact_atoms": 40, "contact_atoms_over_3.6_angstrom_from_the_semiconductors": 18, "structure_from_the_learned_potential": {"lattice_angstrom": [[7.693, 0.0, 0.0], [0.0, 11.539, 0.0], [3.841, -0.033, 35.691]], "species": ["La", "La", "La", "La", "Mg", "Mg", "Mg", "Mg", "Mg", "Mg", "Si", "Mg", "Mg", "La", "La", "La", "La", "Si", "Si", "Si", "Si", "Si", "Si", "Si", "Si", "Si", "Si", "Si", "Si", "Si", "Si", "Si", "Si", "Si", "Si", "Si", "Si", "Si", "Si", "Si", "Si", "Si", "Si", "Si", "Si", "Si", "Si", "Si", "Si", "Si", "Si", "Si", "Si", "Si", "Si", "Si", "Si", "Si", "Si", "Si", "Si", "Si", "Si", "Si", "Si", "Si", "Si", "Si", "Si", "Si", "Si", "Si", "Si", "Si", "Si", "Si", "Si", "Si", "Si", "Si", "Si", "Si", "Si", "Si", "Si", "Si", "Si", "Si", "Si", "Si", "Si", "Si", "Si", "Si", "Si", "Si", "Si", "Si", "Si", "Si", "Si", "Si", "Si", "Si", "Si", "Si", "Si", "Si", "Si", "Si", "Si", "Si", "Si", "La", "La", "La", "La", "Mg", "Mg", "Si", "Mg", "Mg", "Mg", "Mg", "Mg", "Mg", "La", "La", "La", "La", "Mg", "Mg", "Mg", "Mg", "La", "La", "La", "La"], "cartesian_positions_angstrom": [[5.762, 5.991, -15.642], [1.874, 6.196, -15.573], [5.569, 0.536, -15.02], [2.072, 0.242, -14.901], [3.977, 8.788, -14.861], [0.104, 3.246, -14.879], [3.649, 3.386, -14.807], [7.478, 8.967, -14.69], [3.869, 5.902, -13.026], [7.663, 5.854, -13.021], [3.794, 1.59, -12.723], [4.192, 10.591, -12.556], [7.443, 11.397, -12.435], [5.804, 3.429, -11.481], [1.871, 3.452, -11.45], [1.912, 8.171, -11.411], [5.821, 8.086, -11.302], [3.842, 5.769, -10.388], [0.01, 5.789, -10.37], [3.846, 1.142, -10.251], [7.686, 1.238, -10.108], [7.698, 10.27, -10.042], [3.863, 10.224, -10.007], [5.766, 5.763, -8.971], [1.935, 5.776, -8.973], [1.95, 1.768, -8.854], [5.738, 1.778, -8.85], [1.92, 9.739, -8.733], [5.792, 9.748, -8.707], [1.934, 3.824, -7.598], [5.764, 3.822, -7.591], [5.773, 7.68, -7.542], [1.925, 7.685, -7.545], [1.935, 0.024, -7.32], [5.758, 0.037, -7.31], [3.845, 0.005, -6.023], [3.847, 3.84, -6.181], [3.846, 7.692, -6.158], [0.003, 0.014, -6.04], [0.003, 3.833, -6.191], [0.005, 7.69, -6.156], [3.846, 1.923, -4.76], [3.846, 5.77, -4.76], [3.846, 9.616, -4.76], [0.0, 1.923, -4.76], [0.0, 5.77, -4.76], [0.0, 9.616, -4.76], [5.77, 9.616, -3.4], [5.77, 1.923, -3.4], [5.77, 5.77, -3.4], [1.923, 9.616, -3.4], [1.923, 1.923, -3.4], [1.923, 5.77, -3.4], [5.77, 11.539, -2.04], [5.77, 3.846, -2.04], [5.77, 7.693, -2.04], [1.923, 11.539, -2.04], [1.923, 3.846, -2.04], [1.923, 7.693, -2.04], [0.0, 7.693, -0.68], [0.0, 0.0, -0.68], [0.0, 3.846, -0.68], [3.846, 7.693, -0.68], [3.846, 0.0, -0.68], [3.846, 3.846, -0.68], [0.0, 9.616, 0.68], [0.0, 1.923, 0.68], [0.0, 5.77, 0.68], [3.846, 9.616, 0.68], [3.846, 1.923, 0.68], [3.846, 5.77, 0.68], [1.923, 5.77, 2.04], [1.923, 9.616, 2.04], [1.923, 1.923, 2.04], [5.77, 5.77, 2.04], [5.77, 9.616, 2.04], [5.77, 1.923, 2.04], [1.923, 7.693, 3.4], [1.923, 11.539, 3.4], [1.923, 3.846, 3.4], [5.77, 7.693, 3.4], [5.77, 11.539, 3.4], [5.77, 3.846, 3.4], [3.846, 3.846, 4.76], [3.846, 7.693, 4.76], [3.846, 0.0, 4.76], [0.0, 3.846, 4.76], [0.0, 7.693, 4.76], [0.0, 0.0, 4.76], [3.842, 5.772, 6.021], [3.842, 9.609, 6.18], [3.846, 1.923, 6.157], [7.694, 5.782, 6.039], [7.694, 9.602, 6.193], [7.693, 1.92, 6.156], [5.755, 5.801, 7.306], [1.934, 5.788, 7.318], [1.923, 1.913, 7.542], [5.769, 1.908, 7.543], [5.758, 9.584, 7.591], [1.931, 9.585, 7.6], [5.787, 3.976, 8.706], [1.915, 3.965, 8.731], [5.735, 7.537, 8.849], [1.942, 7.528, 8.854], [1.928, 11.54, 8.969], [5.76, 11.525, 8.966], [3.858, 4.447, 10.007], [7.695, 4.495, 10.04], [7.681, 7.0, 10.11], [3.841, 6.902, 10.25], [0.004, 0.009, 10.365], [3.836, 11.526, 10.384], [5.817, 2.302, 11.291], [1.906, 2.384, 11.401], [1.867, 9.21, 11.448], [5.8, 9.188, 11.474], [7.416, 5.609, 12.431], [4.193, 4.804, 12.556], [3.791, 7.347, 12.719], [7.647, 0.074, 13.015], [3.875, 0.119, 13.022], [7.476, 3.181, 14.685], [0.101, 9.0, 14.88], [3.647, 9.142, 14.804], [3.976, 2.998, 14.861], [2.067, 5.998, 14.893], [5.558, 6.291, 15.024], [1.867, 0.407, 15.569], [5.762, 0.203, 15.646], [3.713, 11.198, 18.228], [3.905, 5.262, 17.589], [7.758, 11.033, 18.092], [7.564, 5.429, 17.448], [1.942, 8.222, 17.829], [1.776, 2.598, 17.808], [5.626, 8.365, 17.877], [5.787, 2.455, 17.86]]}, "structure_relaxed_in_r2scan": {"lattice_angstrom": [[7.693, 0.0, 0.0], [0.0, 11.539, 0.0], [3.837, -0.048, 35.92]], "species": ["La", "La", "La", "La", "Mg", "Mg", "Mg", "Mg", "Mg", "Mg", "Si", "Mg", "Mg", "La", "La", "La", "La", "Si", "Si", "Si", "Si", "Si", "Si", "Si", "Si", "Si", "Si", "Si", "Si", "Si", "Si", "Si", "Si", "Si", "Si", "Si", "Si", "Si", "Si", "Si", "Si", "Si", "Si", "Si", "Si", "Si", "Si", "Si", "Si", "Si", "Si", "Si", "Si", "Si", "Si", "Si", "Si", "Si", "Si", "Si", "Si", "Si", "Si", "Si", "Si", "Si", "Si", "Si", "Si", "Si", "Si", "Si", "Si", "Si", "Si", "Si", "Si", "Si", "Si", "Si", "Si", "Si", "Si", "Si", "Si", "Si", "Si", "Si", "Si", "Si", "Si", "Si", "Si", "Si", "Si", "Si", "Si", "Si", "Si", "Si", "Si", "Si", "Si", "Si", "Si", "Si", "Si", "Si", "Si", "Si", "Si", "Si", "Si", "La", "La", "La", "La", "Mg", "Mg", "Si", "Mg", "Mg", "Mg", "Mg", "Mg", "Mg", "La", "La", "La", "La", "Mg", "Mg", "Mg", "Mg", "La", "La", "La", "La"], "cartesian_positions_angstrom": [[5.754, 6.018, -15.714], [1.908, 6.162, -15.686], [5.616, 0.389, -15.036], [2.038, 0.229, -14.978], [3.933, 8.768, -14.869], [0.063, 3.191, -14.858], [3.725, 3.341, -14.865], [7.561, 8.923, -14.724], [3.859, 5.884, -13.061], [7.672, 5.825, -13.075], [3.746, 1.596, -12.776], [4.116, 10.605, -12.559], [7.51, 11.404, -12.453], [5.818, 3.377, -11.526], [1.856, 3.438, -11.483], [1.9, 8.161, -11.467], [5.83, 8.116, -11.416], [3.848, 5.765, -10.415], [0.0, 5.81, -10.411], [3.834, 1.126, -10.289], [7.685, 1.219, -10.084], [7.692, 10.268, -10.044], [3.864, 10.235, -10.011], [5.766, 5.761, -8.986], [1.928, 5.762, -8.989], [1.952, 1.771, -8.848], [5.729, 1.779, -8.849], [1.918, 9.734, -8.739], [5.787, 9.739, -8.718], [1.931, 3.823, -7.586], [5.761, 3.825, -7.585], [5.772, 7.672, -7.544], [1.925, 7.671, -7.552], [1.938, 0.019, -7.326], [5.755, 0.031, -7.321], [3.845, 0.004, -6.024], [3.846, 3.842, -6.176], [3.846, 7.691, -6.16], [0.001, 0.014, -6.045], [-0.0, 3.833, -6.185], [0.004, 7.69, -6.16], [3.846, 1.923, -4.76], [3.846, 5.77, -4.76], [3.846, 9.616, -4.76], [0.0, 1.923, -4.76], [0.0, 5.77, -4.76], [0.0, 9.616, -4.76], [5.77, 9.616, -3.4], [5.77, 1.923, -3.4], [5.77, 5.77, -3.4], [1.923, 9.616, -3.4], [1.923, 1.923, -3.4], [1.923, 5.77, -3.4], [5.77, 11.539, -2.04], [5.77, 3.846, -2.04], [5.77, 7.693, -2.04], [1.923, 11.539, -2.04], [1.923, 3.846, -2.04], [1.923, 7.693, -2.04], [0.0, 7.693, -0.68], [0.0, 0.0, -0.68], [0.0, 3.846, -0.68], [3.846, 7.693, -0.68], [3.846, 0.0, -0.68], [3.846, 3.846, -0.68], [0.0, 9.616, 0.68], [0.0, 1.923, 0.68], [0.0, 5.77, 0.68], [3.846, 9.616, 0.68], [3.846, 1.923, 0.68], [3.846, 5.77, 0.68], [1.923, 5.77, 2.04], [1.923, 9.616, 2.04], [1.923, 1.923, 2.04], [5.77, 5.77, 2.04], [5.77, 9.616, 2.04], [5.77, 1.923, 2.04], [1.923, 7.693, 3.4], [1.923, 11.539, 3.4], [1.923, 3.846, 3.4], [5.77, 7.693, 3.4], [5.77, 11.539, 3.4], [5.77, 3.846, 3.4], [3.846, 3.846, 4.76], [3.846, 7.693, 4.76], [3.846, 0.0, 4.76], [0.0, 3.846, 4.76], [0.0, 7.693, 4.76], [0.0, 0.0, 4.76], [3.843, 5.773, 6.022], [3.844, 9.611, 6.175], [3.844, 1.921, 6.159], [7.692, 5.783, 6.044], [7.691, 9.602, 6.184], [7.694, 1.92, 6.158], [5.752, 5.799, 7.318], [1.936, 5.787, 7.324], [1.922, 1.899, 7.55], [5.769, 1.9, 7.542], [5.759, 9.592, 7.582], [1.928, 9.59, 7.584], [5.784, 3.967, 8.712], [1.916, 3.962, 8.735], [5.726, 7.546, 8.846], [1.949, 7.538, 8.846], [1.923, 11.528, 8.985], [5.762, 11.527, 8.981], [3.861, 4.461, 10.006], [7.689, 4.495, 10.036], [7.681, 6.986, 10.081], [3.83, 6.89, 10.285], [-0.006, 0.033, 10.404], [3.844, 11.528, 10.408], [5.825, 2.34, 11.404], [1.895, 2.384, 11.457], [1.851, 9.204, 11.48], [5.814, 9.139, 11.525], [7.481, 5.622, 12.442], [4.113, 4.824, 12.555], [3.738, 7.355, 12.768], [7.661, 0.051, 13.064], [3.856, 0.107, 13.05], [7.548, 3.138, 14.715], [0.054, 8.954, 14.85], [3.714, 9.095, 14.858], [3.921, 2.99, 14.863], [2.01, 5.993, 14.962], [5.609, 6.148, 15.027], [1.902, 0.375, 15.663], [5.743, 0.232, 15.7], [3.76, 11.182, 18.349], [3.882, 5.316, 17.665], [7.736, 11.089, 18.217], [7.608, 5.409, 17.546], [1.931, 8.267, 17.925], [1.853, 2.584, 17.966], [5.718, 8.352, 17.935], [5.774, 2.497, 17.982]]}}], "notes_on_the_results": {"notes": ["at electron barriers under 0.11 eV the Fermi level is inside r²SCAN's own conduction band, whose electrons may hold the barrier up", "in 3 of its 4 cells the two crystals have mixed, so the interface isn't abrupt: the barrier there is that of the mixed layer found, and not of the contact's own crystal and face, and the interface energy includes the heat of that reaction, as far as this thin cell and short search let it go", "the search could add or remove atoms at the chemical potentials given, as if from a reservoir, and the interface energy includes what that gained; had the two crystals been their only source, with pure elements left over, the same cells would give −0.31 J/m², or less if those elements reacted in turn"]}, "run_times": ["structure search with the learned potential PET-MAD, 4 runs (93 to 143 atoms): 362 to 864 s each on 16 vCPUs (AMD EPYC, Intel Xeon).", "r²SCAN relaxation in our DFT code, 4 runs (93 to 143 atoms): 104 to 215 s each on 16 vCPUs (AMD EPYC, Intel Xeon).", "r²SCAN single point in our DFT code (129 atoms): 692 s on 16 vCPUs (Intel Xeon).", "r²SCAN single point in our DFT code, 3 runs (93 to 143 atoms): 67 to 101 s each on 16 vCPUs (AMD EPYC)."]}